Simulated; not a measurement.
{"fragment": "CH3C(C)NC", "formula": "C4H3N", "face": "Ni(111)", "about": "Part of a network of reactions for the thermal atomic layer deposition of Ni on itself. The slab was cut from the crystal at rev-vdW-DF2's lattice (a = 3.497 Å), and is 6.1 Å thick, with its lowest 50% of atoms held. It's a magnet in rev-vdW-DF2, with up to 0.7 μB on an atom, and the learned potentials that proposed its structures take no spin. In rev-vdW-DF2's tests of this slab with Cl, CO and an adatom, a finer k-mesh than the energies' moved an energy of adsorption by up to 0.01 eV (0.8%), a wider cell (where the site was the same) by 0.007 eV (0.4%), and more held layers by 0.01 eV (0.6%), where the percentages are of those energies' mean size. r²SCAN+rVV10 makes the clean slab a stronger magnet than rev-vdW-DF2 does (0.81 μB an atom against 0.65), and can stand apart on it: counted from CH₄ and H₂, it puts a C atom 0.48 eV higher, against at most 0.13 on the pure metals without spin.", "method": "Plane-wave PAW DFT. rev-vdW-DF2 made the structures and vibrations, from starts that learned potentials proposed, and r²SCAN+rVV10, optB88-vdW and RPBE are single points on those structures. optB88-vdW is close kin to rev-vdW-DF2, so their agreement shows little, and RPBE has no dispersion, so it binds large fragments too weakly. A star marks what is adsorbed. Each fragment is alone in its cell on a clean face, where a film that grows is crowded and rough. Energies are electronic, with no zero-point energy unless they say so. The slab is Ni64, with its lowest 32 atoms held, in a cell of 0.85 nm² by 22.5 Å, with a dipole correction. Its k-mesh is 2×2 shifted for structures and 3×3 shifted for energies, which are extrapolated from a Gaussian smearing of 0.2 eV. Each energy had a search for lower electronic states. rev-vdW-DF2's also tested for a magnet, and the other methods have spin only where it found one. Free molecules and solids were relaxed in rev-vdW-DF2 too, in cells and meshes of their own, and each method has one cutoff for them and the slab. Atoms count as bonded within 1.22 times the sum of their covalent radii plus 0.1 Å, and hollows of different stacking aren't told apart. Wavenumbers are with the slab held still, so by the reduced mass the stretch of a bond to one of its atoms is too low, by up to about half where that atom is much the lighter.", "search": "The learned potential PET-MAD relaxed 112 starts, which were made by docking it at random sites. It then tried 96 changes to the lowest. Another learned potential relaxed 144 more starts. DFT relaxed 5 of the proposed structures.", "known_errors": ["Against 9 binding energies of H, O and small molecules on Ru, Rh and Ir, derived from measurements, the mean absolute error was 0.33 eV (29% of the mean size) in rev-vdW-DF2, 0.49 (43%) in r²SCAN+rVV10, 0.33 (29%) in optB88-vdW and 0.29 (25%) in RPBE. In rev-vdW-DF2, all of them were too strong. RPBE's error is mostly that of NH₃ and two alkanes, which it binds too weakly or not at all. In rev-vdW-DF2, 7 differences between them of over 0.2 eV (0.61 on average) were 25% off, and 100% had the right sign. So rev-vdW-DF2 missed our pass mark (0.2 eV and 25%, with differences under 50% off and 85% right in sign). Trends between faces are barely tested. No measured case had a halogen, a precursor or a large ligand, or was on Mo or a compound.", "A random 75 early fragments were searched again, about three times as hard and from another seed. In rev-vdW-DF2 that found a state over 0.1 eV lower (3% of a mean formation energy) in 6 of them, by at most 0.8 eV. The larger ones among them had had about 50 to 65 starts on PET-MAD, where later ones have 112."], "first_starts_that_became_something_else_on_PET-MAD": {"CH3C(N)CC*": 1}, "formation_energy_eV": {"reaction": "4 CH4(g) + NH3(g) → CH3C(C)NC* + 8 H2(g)", "rev-vdW-DF2": 4.97, "r²SCAN+rVV10": 5.81, "optB88-vdW": 4.98, "RPBE": 6.48, "range": "1.51 eV, 27% of their mean size (0.84 eV without RPBE)", "signs": "agree"}, "in_rev-vdW-DF2": {"bonded": "C to 3 Ni (×2)", "bonds_to_the_slab_Å": {"C1–Ni(s)": [1.9, 1.9, 1.94], "C4–Ni(s)": [1.88, 1.88, 1.9]}, "own_bonds_Å": {"C1–N2": 1.3, "N2–C3": 1.36, "C3–C4": 1.42, "C3–C5": 1.49, "C5–H6": 1.1, "C5–H7": 1.1, "C5–H8": 1.1}, "bader_charge_e": -0.75, "bader_charges_e": {"C1": 0.23, "N2": -1.15, "C3": 0.49, "C4": -0.45, "C5": 0.04, "H6": 0.03, "H7": 0.04, "H8": 0.04}, "work_function_eV": {"clean": 5.33, "with_it": 4.89}, "d_band_centre_of_the_bonded_atoms_when_clean_eV": -1.46, "moment_of_the_cell_μB": {"clean": 41.45, "with_it": 39.28}, "largest_move_of_a_slab_atom_Å": 0.14, "wavenumbers_cm-1": "73 94 162 195 264 344 353 415 425 536 546 613 898 971 989 1178 1294 1350 1360 1416 1435 2944 2995 3045", "poses_and_their_eV_above_it_on_the_structures_mesh": [["C to 3 Ni (×2)", 0.0], ["C to 3 Ni (×2)", 0.04], ["C to 3 Ni (×2)", 0.09], ["C to 3 Ni (×2)", 0.42], ["C to 3 Ni (×2); N to 1 Ni; C to 1 Ni", 0.51]], "structure_Å": "C1 0.00 0.00 1.29; N2 0.50 -0.29 2.45; C3 1.68 -0.97 2.52; C4 2.25 -1.30 1.26; C5 2.28 -1.32 3.84; H6 3.20 -1.89 3.70; H7 1.56 -1.91 4.43; H8 2.50 -0.40 4.41; Ni(s) -1.35 -0.64 0.13; Ni(s) 1.13 -0.65 -0.14; Ni(s) -0.12 1.49 0.13; Ni(s) 2.35 -2.79 0.13; Ni(s) 3.60 -0.64 0.13"}, "run_times": ["a search for a fragment's poses with the learned potential PET-MAD (72 atoms): 802 s on 16 vCPUs (Intel Xeon).", "relaxations with a learned potential, and not DFT (72 atoms): 31 s on one shared H100.", "rev-vdW-DF2 relaxation of a slab, 6 runs (64 to 72 atoms): 78 to 646 s each on 16 vCPUs (AMD EPYC, Intel Xeon).", "rev-vdW-DF2 single point on a slab, with a search for lower electronic states, 3 runs (64 to 72 atoms): 145 to 430 s each on 16 vCPUs (AMD EPYC, Intel Xeon).", "r²SCAN+rVV10 single point on a slab, with a search for lower electronic states, 2 runs (64 to 72 atoms): 550 to 1,637 s each on 16 vCPUs (Intel Xeon).", "optB88-vdW single point on a slab, with a search for lower electronic states, 2 runs (64 to 72 atoms): 158 to 269 s each on 16 vCPUs (AMD EPYC, Intel Xeon).", "RPBE single point on a slab, with a search for lower electronic states, 2 runs (64 to 72 atoms): 121 to 316 s each on 16 vCPUs (AMD EPYC, Intel Xeon).", "rev-vdW-DF2 force constants of an adsorbate by finite differences in the DFT code, 2 runs (72 atoms): 450 to 2,462 s each on 16 vCPUs (AMD EPYC, Intel Xeon)."]}